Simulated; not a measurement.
{"property": "adsorption energy", "adsorbate": "CF4", "adsorbate_name": "carbon tetrafluoride", "adsorbate_formula": "CF4", "surface": "bare bixbyite Y₂O₃(111)", "series": ["Adsorption of the fluoromethanes on bare bixbyite Y₂O₃(111), changing the number of F", "Adsorption of the fluorocarbons on bare bixbyite Y₂O₃(111), changing the carbon frame", "Adsorption of compounds of C on bare bixbyite Y₂O₃(111), changing the ligands", "Adsorption of CF4 on bare oxides, changing the oxide", "Adsorption of CF4 on bixbyite Y₂O₃(111), changing how the surface is ended"], "definition": "The energy of the slab with one adsorbate, less those of the relaxed clean slab and the free adsorbate, so that a negative one means binding. It has no zero-point, thermal or spin–orbit term.", "method": "Plane-wave PAW DFT, with a dipole correction and Gaussian smearing of 0.01 eV, extrapolated to none. r²SCAN+rVV10 relaxed the slabs at a cutoff of 570 eV with the Γ point. rev-vdW-DF2, RPBE-D3, HSE06-D3 and ωB97M-V are self-consistent single points on those structures, at 510 eV (570 for ωB97M-V). D3 is the dftd3 library's, with zero damping for RPBE and Becke–Johnson damping for HSE06. The free adsorbate is in a box, at Γ. The DFT code's cutoffs are the middle of a smooth edge, and its single points have its search for lower electronic states. The slab's runs have no spin, and that with the adsorbate was tested for a magnetic state.", "slab": "The slab was cut from the bulk crystal, with 3 trilayers, of which the lowest is held. Its back is bare and relaxed. Its cell has 72 O and 48 Y, and one adsorbate on one side, which is 0.52 per nm².", "search": "The learned potential PET-MAD with D3 and another learned potential proposed poses from 208 starts and 48 further moves. DFT took a few steps in 10 trials, and went on to relax 4. The search was for the whole molecule, and didn't look for its reactions, whose products may lie much lower. Starts were put in contact, so a barrier may lie between the gas and a structure here.", "known_errors": "Against 25 measured energies of small molecules on bare MgO, TiO₂ and ZnO, r²SCAN+rVV10 passed our check. It missed them by 0.12 eV on average (20% of their mean), always binding too strongly, and changes between like cases by 0.08 eV (23%). The other methods' errors in the energies were 9% in rev-vdW-DF2, 17% in RPBE-D3, 24% in HSE06-D3 and 19% in ωB97M-V. None of those adsorbates had F, so this case counts as unchecked. In 76 adsorptions of molecules on silicon and, less often, its oxide and nitride, mostly weak ones, the mean differences from our values corrected to CCSD(T) were 8% (0.05 eV) for r²SCAN+rVV10, 10% for rev-vdW-DF2, 12% for ωB97M-V, 15% for RPBE-D3 and 17% for HSE06-D3. In 70 random cases, two searches that were at least as thorough as this one differed by over 0.05 eV in five (by up to 1.2 eV, or about 50%), and in a sixth only one of them found a minimum with the molecule whole. So a lower structure is missed in a few per cent or more. In 25 cases, 1.3 to 2 times the area moved the energy by 0.02 eV on average (1%), and 0.19 at most. In 27 cases on nine crystalline faces, a slab half as thick again moved it by 0.01 eV on average (1%) and 0.08 at most, but on rutile TiO₂(110) the thickness moved it by up to 0.3 eV (12%).", "adsorption_energy_eV": {"r²SCAN+rVV10": -0.42, "rev-vdW-DF2": -0.28, "RPBE-D3": -0.14, "HSE06-D3": -0.32, "ωB97M-V": -0.4}, "agreement": "The 5 functionals agree on the sign. They span 0.28 eV, or 67% of r²SCAN+rVV10's value.", "in_r²SCAN+rVV10": {"geometry": {"about": "A bond here is a distance within 0.4 Å of the sum of two covalent radii, or 0.3 Å with H.", "binding": "3 of its F are each bonded to 1 Y of the surface.", "bonds_to_the_surface": {"adsorbate F (which had bonds to 1 C) to surface Y (which had bonds to 5 O)": {"ang": [2.78, 2.78, 2.85], "bond_index_ICOBI": [0.08, 0.09, 0.07]}}, "height_of_its_lowest_F_over_the_outermost_O_ang": 1.37, "its_most_changed_bonds_free_and_adsorbed_ang": {"C–F": [[1.324, 1.305], [1.324, 1.334], [1.324, 1.332], [1.324, 1.327]]}, "largest_move_in_the_slab_but_for_H_ang": {"O": 0.02}, "shortest_distance_to_its_periodic_images_ang": 12.86}, "parts_of_the_energy_eV": {"straining_the_slab": 0.0, "straining_the_adsorbate": 0.01, "joining_the_two_in_those_shapes": -0.43}, "rVV10's_term_within_the_whole_eV": -0.21, "bader_charges_e": {"net_on_the_adsorbate's_atoms": -0.03, "at_its_closest_bonds_before_and_after": {"adsorbate F (which had bonds to 1 C)": [-0.66, -0.68], "surface Y (which had bonds to 5 O)": [2.18, 2.19]}}, "dipole_of_the_free_adsorbate_debye": 0.0, "shift_of_the_vacuum_level_on_adsorption_eV": -0.19, "vibrations": {"about": "Harmonic and unscaled. The slab is fixed but for atoms bonded to the adsorbate (unless 6.5 or more times as heavy as their partner), so some modes are partly the slab's. The zero-point change is with all of it fixed. The adsorbed list has only modes with over 12% of their kinetic energy on the adsorbate. Modes against the surface are rough, and those under 100 cm⁻¹ aren't listed.", "free_per_cm": [1242, 1238, 1238, 901, 623, 623, 623, 429, 429], "adsorbed_per_cm": [1293, 1200, 1179, 897, 622, 621, 619, 430, 429], "change_of_zero_point_energy_on_adsorption_eV": 0.02}, "other_relaxed_structures": [{"binding": "2 of its F are each bonded to 1 Y of the surface.", "closest_bonds": ["adsorbate F (which had bonds to 1 C) to surface Y (which had bonds to 5 O), 2.74 Å", "adsorbate F (which had bonds to 1 C) to surface Y (which had bonds to 5 O), 2.75 Å"], "energy_from_the_same_zero_eV": -0.41}, {"binding": "1 of its F is bonded to 1 Y of the surface.", "closest_bonds": ["adsorbate F (which had bonds to 1 C) to surface Y (which had bonds to 5 O), 2.75 Å"], "energy_from_the_same_zero_eV": -0.4}], "structure": {"about": "In Å, from the slab's nearest atom, with z along the outward normal.", "cell_ang": [[14.966, 0.0, 0.0], [-7.483, 12.961, 0.0], [0.0, 0.0, 25.0]], "adsorbate": ["C -0.07 2.51 2.83", "F -1.23 2.87 2.27", "F 0.22 1.27 2.46", "F 0.89 3.33 2.39", "F -0.16 2.59 4.13"], "nearest_atoms_of_the_slab": ["Y 0.00 0.00 0.00", "Y 1.99 3.69 -0.14", "Y -2.18 3.45 -0.35", "O -3.90 2.33 0.44", "O -0.20 4.47 -0.48", "O -1.84 -0.77 0.90", "O 1.95 -0.91 0.58", "O 2.14 5.77 0.45", "O 1.53 1.54 -0.74", "O -1.51 1.41 -0.91", "O 3.90 2.68 0.46"]}}, "orbital_levels_from_the_vacuum_eV": {"about": "A thin slab's edges differ from a thick crystal's, and may be those of either face. An empty level within 1.2 eV of the vacuum is left out.", "r²SCAN+rVV10": {"clean_slab_over_the_whole_zone": {"highest_filled": -5.7, "lowest_empty": -2.19}, "free_adsorbate": {"highest_filled": -10.92}, "with_the_adsorbate_on_the_mesh": {"highest_filled": -5.51, "lowest_empty": -1.98, "shares_of_those_on_the_adsorbate": [0.0, 0.03]}}, "HSE06": {"clean_slab_over_the_whole_zone": {"highest_filled": -6.37, "lowest_empty": -1.99}, "free_adsorbate": {"highest_filled": -12.25}, "with_the_adsorbate_on_the_mesh": {"highest_filled": -6.18, "lowest_empty": -1.78, "shares_of_those_on_the_adsorbate": [0.0, 0.04]}}}, "runs_below": "They are those on the slab with its adsorbate, and any that ran out of memory. The references' had like inputs, and are left out with their warnings. The first steps were stopped after six on purpose, which the DFT code can call a failure.", "run_times": ["relaxations with a learned potential, and not DFT (125 atoms): 26 s on one shared H100.", "search for poses with the learned potential PET-MAD-S 1.6.0 and D3 (125 atoms): 1,526 s on 16 vCPUs (AMD EPYC).", "r²SCAN+rVV10 first steps from several poses in the DFT code, 3 runs (125 atoms): 186 to 493 s each on 8 vCPUs (AMD EPYC).", "r²SCAN+rVV10 relaxation, 3 runs (125 atoms): 97 to 614 s each on 8 vCPUs (Intel Xeon).", "r²SCAN+rVV10 forces at displaced structures, for vibrations, in the DFT code (125 atoms): 3,694 s on 8 vCPUs (Intel Xeon).", "run in the DFT code that needed more memory, 4 runs: 171 to 1,087 s each on 8 vCPUs (AMD EPYC, Intel Xeon).", "r²SCAN+rVV10 single point, 3 runs (125 atoms): 126 to 430 s each on 16 vCPUs (AMD EPYC, Intel Xeon).", "rev-vdW-DF2 and RPBE single points (125 atoms): 121 s on 8 vCPUs (Intel Xeon).", "HSE06 single point (125 atoms): 1,597 s on 8 vCPUs (Intel Xeon).", "ωB97M-V single point (125 atoms): 1,424 s on 16 vCPUs (AMD EPYC)."]}